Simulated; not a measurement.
{"material": "ZrZn on 6H-SiC(000-1)", "family": "contacts to silicon carbide", "design": {"semiconductor": "6H-SiC", "face": "(000-1)", "contact": "ZrZn"}, "name": "ZrZn on 6H-SiC(000-1)", "semiconductor": "6H-SiC", "semiconductor_face": "(000-1)", "contact": "ZrZn", "contact_structure": "relaxed from COD 1540230", "contact_space_group": "Pm-3m", "spin": "none, so any magnetic order is left out", "terminating_element": null, "segregated_element": null, "method": "Periodic cells of alternating semiconductor and contact, each with two interfaces and its own orientation of the contact, which takes the strain. The learned potential PET-MAD chose each cell's endings and arrangement. Our DFT code then relaxed all but the semiconductor's middle in r²SCAN (PAW, 480 eV). A barrier joins r²SCAN's Fermi level to the bulk's HSE06 band edges through the electrostatic potential in that middle, with spin–orbit coupling in the valence edge. It is the named face's, and the interface energy is the mean of that face's and the opposite one's. The interface energy is against the bulk semiconductor and the strained contact, whose strain energy is the learned potential's, at the chemical potentials given, which are in the middle of any range that is left free, and against the pure element for any added atoms. That with no reservoir has each cell at the potentials that favour it least, of those that the two crystals allow. A relaxation has settled once its forces are under 0.12 eV/Å and the next step promises under 0.03 eV, or once they are under 0.35 eV/Å and two steps have gained under 0.03 eV.", "check_against_measurements": {"summary": "This method failed its comparison with measurements on such contacts. Against 8 published barriers of cleanly laid or reacted contacts on bare 6H-SiC, it was 0.39 eV off (root mean square), and 0.18 eV too high on average. Seven more, on oxygen-covered 3C-SiC, were 0.71 eV too low. Over all 15, the difference between two contacts was 0.51 eV off, which is worse than the 0.41 eV of predicting none, and had the right sign in only 12 of 23 pairs that differ by 0.2 eV or more. Most compounds, and interface energies, are unchecked. The calculated gaps are 0.11 to 0.14 eV under the measured ones in Hara's thesis (Kyoto University). So these values are this method's, and aren't known to be a real contact's.", "properties": {}}, "notes": ["on this polar face the barrier is rough, as the potential's slope in the semiconductor's middle is followed in a straight line to the face", "every interface is clean and at 0 K; the search lets the outer 3 to 4 Å of each crystal mix, which for a reactive metal can take up most or all of the contact, as that may be only 11 Å thick", "the search is short and can miss the lowest arrangement, and the barriers have no image lowering or band bending", "the k-mesh is shifted to leave out the zone's centre, so states at a band's very edge aren't sampled; a negative barrier means that the Fermi level lies in the band, and its size is rough", "VASP supplied the band edges' small steps from the k-mesh to the true extrema, and the spin–orbit shift", "the search could add or remove outer atoms, so the element that meets the contact needn't be the one that usually ends this face"], "caution": "Some of these results are doubtful; see the notes after them.", "electron_barrier_eV": 1.11, "hole_barrier_eV": 1.8, "hse06_band_gap_eV": 2.91, "interface_energy_J_per_m2": 1.6, "interface_energy_with_no_reservoir_J_per_m2": 1.8, "values_are": "means over the cells", "cells_without_a_result": 0, "barrier_standard_error_eV": 0.19, "barrier_standard_error_is": "from the 0.27 eV by which such a contact's cells usually scatter", "chemical_potentials_against_the_elements_eV": {"Si": -0.36, "C": -0.36, "Zr": -0.33, "Zn": -0.33}, "cells": [{"contact_face": "(111)", "contact_strains_percent": [0.0, 0.0], "area_angstrom2": 57.4, "formula": "C63Si64Zn21Zr20", "electron_barrier_eV": 1.11, "hole_barrier_eV": 1.8, "interface_energy_J_per_m2": 1.57, "rough_electron_barrier_at_the_opposite_face_eV": 0.95, "k_mesh": [4, 4, 1], "largest_force_eV_per_angstrom": 0.073, "relaxation_settled": true, "thickest_mixed_layer_angstrom": 0.2, "contact_atoms": 41, "contact_atoms_over_3.6_angstrom_from_the_semiconductors": 26, "structure_from_the_learned_potential": {"lattice_angstrom": [[6.153, 5.329, 0.0], [-7.692, 2.664, 0.0], [0.963, 0.966, 36.355]], "species": ["Zr", "Zr", "Zr", "Zn", "Zn", "Zn", "Zr", "Zr", "Zr", "Zn", "Zn", "Zr", "Zn", "Si", "Si", "Si", "Si", "Si", "Si", "Si", "C", "C", "C", "C", "C", "C", "C", "Si", "Si", "Si", "Si", "Si", "Si", "Si", "C", "C", "C", "C", "C", "C", "C", "Si", "Si", "Si", "Si", "Si", "Si", "Si", "C", "C", "C", "C", "C", "C", "C", "Si", "Si", "Si", "Si", "Si", "Si", "Si", "C", "C", "C", "C", "C", "C", "C", "Si", "Si", "Si", "Si", "Si", "Si", "Si", "C", "C", "C", "C", "C", "C", "C", "Si", "Si", "Si", "Si", "Si", "Si", "Si", "C", "C", "C", "C", "C", "C", "C", "Si", "Si", "Si", "Si", "Si", "Si", "Si", "C", "C", "C", "C", "C", "C", "C", "Si", "Si", "Si", "Si", "Si", "Si", "Si", "C", "C", "C", "C", "C", "C", "C", "Si", "Si", "Si", "Si", "Si", "Si", "Si", "C", "C", "C", "C", "C", "C", "C", "Zr", "Zr", "Zr", "Zr", "Si", "Zn", "Zn", "Zn", "Zn", "Zn", "Zn", "Zr", "Zr", "Zr", "Zn", "Zn", "Zn", "Zr", "Zr", "Zr", "Zn", "Zn", "Zn", "Zr", "Zr", "Zr", "Zn", "Zn", "Zn"], "cartesian_positions_angstrom": [[-1.07, 4.903, -15.367], [2.673, 5.668, -15.146], [1.457, 1.971, -15.08], [-1.422, 2.289, -14.654], [-3.526, 5.852, -14.472], [0.483, 7.31, -14.402], [-3.25, 3.498, -12.697], [0.048, 3.619, -12.53], [-1.478, 6.302, -12.495], [1.612, 6.076, -12.48], [-6.212, 3.605, -12.442], [-1.504, 0.832, -12.451], [2.902, 3.625, -12.53], [-1.557, 4.426, -10.424], [-3.112, 1.771, -10.394], [0.026, 1.76, -10.369], [-4.654, 4.453, -10.392], [0.039, 7.132, -10.367], [4.591, 4.408, -10.366], [1.578, 4.468, -10.353], [-3.1, 3.556, -9.816], [-1.527, 6.209, -9.813], [0.01, 3.561, -9.816], [-1.548, 0.888, -9.808], [1.544, 6.227, -9.696], [-6.148, 3.559, -9.693], [3.072, 3.542, -9.706], [-1.532, 6.219, -7.891], [-1.542, 0.886, -7.89], [-3.087, 3.555, -7.888], [0.006, 3.56, -7.889], [-6.15, 3.557, -7.829], [1.542, 6.222, -7.829], [3.074, 3.55, -7.833], [-1.538, 2.668, -7.289], [-3.067, 5.325, -7.265], [-1.545, 7.99, -7.262], [-0.005, 5.329, -7.258], [3.085, 5.332, -7.244], [-4.608, 2.672, -7.235], [1.529, 2.672, -7.238], [-4.61, 2.668, -5.34], [-3.07, 5.327, -5.354], [-1.537, 2.666, -5.364], [-0.003, 5.328, -5.35], [-0.003, -0.002, -5.352], [1.534, 2.669, -5.341], [3.083, 5.331, -5.344], [-6.155, 3.552, -4.724], [3.081, 3.551, -4.725], [-3.071, 3.553, -4.724], [-1.538, 6.217, -4.724], [-1.536, 0.892, -4.726], [-0.005, 3.554, -4.724], [1.539, 6.216, -4.724], [-6.153, 3.553, -2.831], [3.077, 3.553, -2.831], [-3.077, 3.553, -2.831], [-1.538, 6.217, -2.831], [-1.538, 0.888, -2.831], [0.0, 3.553, -2.831], [1.538, 6.217, -2.831], [0.0, 1.776, -2.204], [1.538, 4.441, -2.204], [-4.615, 4.441, -2.204], [4.615, 4.441, -2.204], [-3.077, 1.776, -2.204], [-1.538, 4.441, -2.204], [0.0, 7.105, -2.204], [0.0, 1.776, -0.317], [1.538, 4.441, -0.317], [-4.615, 4.441, -0.317], [4.615, 4.441, -0.317], [-3.077, 1.776, -0.317], [-1.538, 4.441, -0.317], [0.0, 7.105, -0.317], [-4.615, 2.664, 0.307], [-3.077, 5.329, 0.307], [-1.538, 2.664, 0.307], [0.0, 5.329, 0.307], [0.0, 0.0, 0.307], [1.538, 2.664, 0.307], [3.077, 5.329, 0.307], [-4.615, 2.664, 2.2], [-3.077, 5.329, 2.2], [-1.538, 2.664, 2.2], [0.0, 5.329, 2.2], [0.0, 0.0, 2.2], [1.538, 2.664, 2.2], [3.077, 5.329, 2.2], [0.0, 1.776, 2.831], [1.538, 4.441, 2.831], [-4.615, 4.441, 2.831], [4.615, 4.441, 2.831], [-3.077, 1.776, 2.831], [-1.538, 4.441, 2.831], [0.0, 7.105, 2.831], [0.002, 1.771, 4.719], [1.538, 4.438, 4.718], [-4.614, 4.439, 4.72], [4.612, 4.439, 4.719], [-3.075, 1.776, 4.719], [-1.54, 4.438, 4.717], [0.0, 7.104, 4.717], [-6.15, 3.549, 5.352], [3.074, 3.55, 5.353], [-3.076, 3.552, 5.352], [-1.542, 6.216, 5.341], [-1.538, 0.886, 5.354], [-0.001, 3.546, 5.341], [1.541, 6.217, 5.342], [-0.003, 3.545, 7.221], [-1.544, 6.213, 7.221], [1.544, 6.218, 7.223], [-1.537, 0.886, 7.239], [-3.076, 3.558, 7.242], [3.068, 3.545, 7.242], [-6.145, 3.543, 7.239], [0.002, 5.327, 7.809], [-7.683, 2.654, 7.855], [3.073, 5.322, 7.862], [-1.539, 2.669, 7.864], [-3.082, 5.336, 7.867], [-4.603, 2.659, 7.87], [1.525, 2.652, 7.866], [-0.001, 5.32, 9.69], [-7.677, 2.656, 9.743], [3.075, 5.312, 9.754], [-1.537, 2.68, 9.763], [1.467, 2.639, 9.77], [-4.569, 2.627, 9.778], [-3.071, 5.38, 9.777], [-1.525, 0.885, 10.329], [1.517, 6.186, 10.395], [-0.012, 3.593, 10.406], [-1.508, 6.194, 10.392], [3.022, 3.531, 10.409], [-3.059, 3.596, 10.422], [-6.129, 3.509, 10.426], [-4.687, 4.464, 12.06], [1.73, 4.609, 12.131], [-0.276, 7.107, 12.124], [-1.494, 4.193, 12.189], [-1.394, 0.872, 12.224], [-3.562, 2.058, 12.771], [0.345, 2.348, 13.337], [-3.106, 6.558, 13.358], [-3.086, 3.866, 14.533], [1.403, 5.995, 14.429], [-6.389, 3.134, 14.541], [-1.906, 1.142, 14.884], [2.478, 2.989, 15.126], [-1.128, 5.894, 15.295], [-0.292, 3.222, 16.066], [-4.614, 2.523, 16.182], [4.392, 4.323, 16.57], [0.549, 0.722, 17.242], [1.703, 5.215, 17.028], [-2.726, 4.174, 17.345], [-0.607, 5.995, 18.2], [2.515, 2.703, 18.229], [-2.222, 1.418, 18.028], [-0.188, 3.167, 19.04], [-4.749, 2.657, 19.179], [4.761, 4.265, 19.234], [0.428, 0.762, 20.826], [2.08, 5.077, 19.63], [-2.651, 4.268, 20.505]]}, "structure_relaxed_in_r2scan": {"lattice_angstrom": [[6.153, 5.329, 0.0], [-7.692, 2.664, 0.0], [0.616, 1.344, 36.491]], "species": ["Zr", "Zr", "Zr", "Zn", "Zn", "Zn", "Zr", "Zr", "Zr", "Zn", "Zn", "Zr", "Zn", "Si", "Si", "Si", "Si", "Si", "Si", "Si", "C", "C", "C", "C", "C", "C", "C", "Si", "Si", "Si", "Si", "Si", "Si", "Si", "C", "C", "C", "C", "C", "C", "C", "Si", "Si", "Si", "Si", "Si", "Si", "Si", "C", "C", "C", "C", "C", "C", "C", "Si", "Si", "Si", "Si", "Si", "Si", "Si", "C", "C", "C", "C", "C", "C", "C", "Si", "Si", "Si", "Si", "Si", "Si", "Si", "C", "C", "C", "C", "C", "C", "C", "Si", "Si", "Si", "Si", "Si", "Si", "Si", "C", "C", "C", "C", "C", "C", "C", "Si", "Si", "Si", "Si", "Si", "Si", "Si", "C", "C", "C", "C", "C", "C", "C", "Si", "Si", "Si", "Si", "Si", "Si", "Si", "C", "C", "C", "C", "C", "C", "C", "Si", "Si", "Si", "Si", "Si", "Si", "Si", "C", "C", "C", "C", "C", "C", "C", "Zr", "Zr", "Zr", "Zr", "Si", "Zn", "Zn", "Zn", "Zn", "Zn", "Zn", "Zr", "Zr", "Zr", "Zn", "Zn", "Zn", "Zr", "Zr", "Zr", "Zn", "Zn", "Zn", "Zr", "Zr", "Zr", "Zn", "Zn", "Zn"], "cartesian_positions_angstrom": [[-0.771, 4.878, -15.369], [2.813, 5.692, -15.293], [1.616, 2.156, -15.185], [-1.257, 2.252, -14.728], [-3.327, 5.848, -14.584], [0.606, 7.427, -14.47], [-3.269, 3.424, -12.947], [-0.03, 3.579, -12.479], [-1.416, 6.295, -12.467], [1.567, 5.878, -12.708], [-6.202, 3.638, -12.545], [-1.558, 0.842, -12.441], [2.882, 3.477, -12.72], [-1.591, 4.408, -10.418], [-3.12, 1.836, -10.41], [0.029, 1.735, -10.377], [-4.615, 4.431, -10.425], [0.037, 7.138, -10.389], [4.57, 4.39, -10.389], [1.572, 4.488, -10.401], [-3.096, 3.568, -9.704], [-1.54, 6.204, -9.809], [0.004, 3.549, -9.83], [-1.564, 0.879, -9.822], [1.548, 6.242, -9.715], [-6.14, 3.559, -9.693], [3.053, 3.538, -9.72], [-1.539, 6.216, -7.898], [-1.549, 0.885, -7.9], [-3.085, 3.56, -7.842], [0.004, 3.557, -7.902], [-6.146, 3.562, -7.838], [1.542, 6.23, -7.85], [3.069, 3.548, -7.853], [-1.533, 2.662, -7.269], [-3.072, 5.337, -7.24], [-1.547, 7.992, -7.266], [-0.005, 5.328, -7.262], [3.079, 5.331, -7.244], [-4.615, 2.669, -7.214], [1.527, 2.674, -7.233], [-4.616, 2.666, -5.336], [-3.074, 5.333, -5.348], [-1.534, 2.663, -5.36], [-0.005, 5.328, -5.358], [-0.006, -0.001, -5.36], [1.532, 2.671, -5.346], [3.079, 5.332, -5.35], [-6.159, 3.555, -4.719], [3.076, 3.554, -4.718], [-3.073, 3.554, -4.72], [-1.537, 6.22, -4.721], [-1.538, 0.89, -4.722], [-0.004, 3.556, -4.719], [1.536, 6.214, -4.719], [-6.153, 3.553, -2.831], [3.077, 3.553, -2.831], [-3.077, 3.553, -2.831], [-1.538, 6.217, -2.831], [-1.538, 0.888, -2.831], [0.0, 3.553, -2.831], [1.538, 6.217, -2.831], [0.0, 1.776, -2.204], [1.538, 4.441, -2.204], [-4.615, 4.441, -2.204], [4.615, 4.441, -2.204], [-3.077, 1.776, -2.204], [-1.538, 4.441, -2.204], [0.0, 7.105, -2.204], [0.0, 1.776, -0.317], [1.538, 4.441, -0.317], [-4.615, 4.441, -0.317], [4.615, 4.441, -0.317], [-3.077, 1.776, -0.317], [-1.538, 4.441, -0.317], [0.0, 7.105, -0.317], [-4.615, 2.664, 0.307], [-3.077, 5.329, 0.307], [-1.538, 2.664, 0.307], [0.0, 5.329, 0.307], [0.0, 0.0, 0.307], [1.538, 2.664, 0.307], [3.077, 5.329, 0.307], [-4.615, 2.664, 2.2], [-3.077, 5.329, 2.2], [-1.538, 2.664, 2.2], [0.0, 5.329, 2.2], [0.0, 0.0, 2.2], [1.538, 2.664, 2.2], [3.077, 5.329, 2.2], [0.0, 1.776, 2.831], [1.538, 4.441, 2.831], [-4.615, 4.441, 2.831], [4.615, 4.441, 2.831], [-3.077, 1.776, 2.831], [-1.538, 4.441, 2.831], [0.0, 7.105, 2.831], [0.011, 1.762, 4.72], [1.548, 4.428, 4.72], [-4.605, 4.428, 4.721], [4.622, 4.428, 4.722], [-3.066, 1.766, 4.719], [-1.53, 4.428, 4.718], [0.01, 7.09, 4.718], [-6.14, 3.533, 5.346], [3.085, 3.538, 5.35], [-3.065, 3.539, 5.349], [-1.528, 6.202, 5.343], [-1.528, 0.875, 5.351], [0.009, 3.537, 5.342], [1.553, 6.203, 5.344], [0.016, 3.522, 7.229], [-1.522, 6.186, 7.23], [1.565, 6.193, 7.23], [-1.52, 0.868, 7.242], [-3.053, 3.53, 7.241], [3.09, 3.521, 7.243], [-6.128, 3.519, 7.235], [0.03, 5.302, 7.834], [-7.668, 2.63, 7.849], [3.095, 5.298, 7.867], [-1.517, 2.644, 7.876], [-3.06, 5.304, 7.858], [-4.581, 2.633, 7.862], [1.544, 2.625, 7.849], [0.012, 5.281, 9.723], [-7.664, 2.631, 9.734], [3.12, 5.278, 9.762], [-1.507, 2.645, 9.786], [1.515, 2.579, 9.744], [-4.556, 2.609, 9.765], [-3.047, 5.318, 9.761], [-1.499, 0.85, 10.36], [1.558, 6.167, 10.425], [0.028, 3.533, 10.416], [-1.503, 6.152, 10.378], [3.064, 3.479, 10.367], [-3.033, 3.548, 10.434], [-6.101, 3.476, 10.389], [-4.602, 4.39, 12.103], [1.628, 4.354, 12.035], [-0.336, 7.09, 12.104], [-1.404, 4.123, 12.362], [-1.407, 0.848, 12.283], [-3.74, 1.779, 12.44], [0.348, 1.815, 13.69], [-3.297, 6.581, 13.296], [-3.073, 4.148, 14.61], [0.888, 5.634, 14.21], [-5.437, 2.927, 14.351], [-2.53, 1.304, 14.786], [2.403, 3.046, 15.115], [-1.394, 6.596, 15.314], [-0.61, 3.571, 15.459], [-4.676, 2.811, 16.582], [4.035, 4.673, 16.637], [0.274, 1.222, 17.036], [1.268, 5.28, 16.882], [-2.64, 4.575, 17.36], [-0.662, 6.48, 18.302], [2.458, 3.077, 18.213], [-2.609, 1.74, 17.917], [-0.32, 3.424, 19.076], [-5.014, 3.142, 19.296], [4.668, 4.773, 19.25], [0.275, 1.163, 21.028], [1.913, 5.555, 19.448], [-2.766, 4.715, 20.458]]}}, {"contact_face": "(111)", "contact_strains_percent": [-1.8, -1.8], "area_angstrom2": 73.8, "formula": "C72Si78Zn27Zr29", "electron_barrier_eV": 1.1, "hole_barrier_eV": 1.81, "interface_energy_J_per_m2": 1.63, "rough_electron_barrier_at_the_opposite_face_eV": 1.09, "k_mesh": [4, 4, 1], "largest_force_eV_per_angstrom": 0.089, "relaxation_settled": true, "thickest_mixed_layer_angstrom": 2.5, "contact_atoms": 56, "contact_atoms_over_3.6_angstrom_from_the_semiconductors": 28, "structure_from_the_learned_potential": {"lattice_angstrom": [[9.23, 0.0, 0.0], [4.615, 7.993, 0.0], [3.09, -1.308, 35.516]], "species": ["Zr", "Zr", "Zr", "Zr", "Zn", "Zn", "Zn", "Zn", "Zr", "Zr", "Si", "Zr", "Zr", "Zn", "Zn", "Zn", "Si", "Si", "Si", "Si", "Si", "Si", "Si", "Si", "Si", "C", "C", "C", "C", "C", "C", "C", "C", "C", "Si", "Si", "Si", "Si", "Si", "Si", "Si", "Si", "Si", "C", "C", "C", "C", "C", "C", "C", "C", "C", "Si", "Si", "Si", "Si", "Si", "Si", "Si", "Si", "Si", "C", "C", "C", "C", "C", "C", "C", "C", "C", "Si", "Si", "Si", "Si", "Si", "Si", "Si", "Si", "Si", "C", "C", "C", "C", "C", "C", "C", "C", "C", "Si", "Si", "Si", "Si", "Si", "Si", "Si", "Si", "Si", "C", "C", "C", "C", "C", "C", "C", "C", "C", "Si", "Si", "Si", "Si", "Si", "Si", "Si", "Si", "Si", "C", "C", "C", "C", "C", "C", "C", "C", "C", "Si", "Si", "Si", "Si", "Si", "Si", "Si", "Si", "Si", "C", "C", "C", "C", "C", "C", "C", "C", "C", "Si", "Si", "Si", "Si", "Si", "Si", "Si", "Si", "Si", "C", "C", "C", "C", "C", "C", "C", "C", "C", "Zr", "Zr", "Si", "Zr", "Si", "Zr", "Si", "Zn", "Zr", "Si", "Zn", "Zn", "Si", "Zn", "Zr", "Zr", "Zr", "Zr", "Zn", "Zn", "Zn", "Zn", "Zr", "Zr", "Zr", "Zr", "Zn", "Zn", "Zn", "Zn", "Zr", "Zr", "Zr", "Zr", "Zn", "Zn", "Zn", "Zn", "Zr", "Zr", "Zr", "Zr", "Zn", "Zn", "Zn", "Zn"], "cartesian_positions_angstrom": [[4.948, 2.862, -15.073], [7.114, 6.828, -15.103], [9.479, 2.753, -15.093], [11.453, 6.62, -15.028], [2.7, 1.553, -14.425], [9.063, 5.241, -14.24], [4.768, 5.671, -14.067], [7.318, 1.3, -14.011], [2.957, 3.774, -12.665], [4.748, 0.683, -12.659], [12.406, 7.15, -12.613], [6.396, 3.708, -12.617], [1.028, 0.594, -12.557], [7.471, 6.387, -12.406], [9.246, 3.276, -12.403], [10.294, 5.945, -12.33], [3.048, 1.761, -10.515], [6.182, 1.774, -10.468], [4.624, 4.472, -10.468], [7.732, 4.465, -10.384], [6.148, 7.05, -10.348], [9.182, 1.801, -10.346], [9.242, 7.07, -10.336], [10.743, 4.471, -10.339], [12.324, 7.117, -10.301], [4.61, 0.896, -9.864], [3.078, 3.547, -9.864], [6.16, 3.559, -9.838], [1.521, 0.878, -9.827], [4.614, 6.197, -9.716], [7.672, 0.902, -9.72], [7.706, 6.216, -9.699], [9.236, 3.569, -9.699], [10.785, 6.229, -9.67], [4.614, 0.891, -7.918], [3.076, 3.553, -7.918], [6.162, 3.56, -7.911], [1.53, 0.885, -7.898], [4.617, 6.208, -7.843], [7.683, 0.897, -7.845], [9.231, 3.561, -7.829], [7.699, 6.216, -7.829], [10.771, 6.22, -7.808], [4.617, 2.668, -7.307], [1.55, 2.659, -7.272], [3.077, 0.014, -7.272], [4.615, 7.995, -7.252], [7.684, 2.674, -7.247], [3.08, 5.312, -7.242], [6.157, 5.32, -7.246], [6.14, 0.013, -7.243], [9.232, 5.331, -7.212], [0.003, 0.002, -5.35], [1.546, 2.662, -5.358], [3.08, 5.321, -5.344], [3.078, 0.008, -5.358], [4.616, 2.666, -5.374], [6.155, 5.324, -5.347], [6.148, 0.008, -5.345], [7.687, 2.668, -5.348], [9.232, 5.33, -5.329], [7.692, 0.89, -4.724], [9.233, 3.548, -4.722], [10.772, 6.22, -4.719], [1.54, 0.889, -4.725], [3.081, 3.547, -4.727], [4.617, 6.216, -4.723], [4.612, 0.895, -4.727], [6.149, 3.55, -4.724], [7.69, 6.222, -4.722], [7.692, 0.888, -2.831], [9.23, 3.553, -2.831], [10.768, 6.217, -2.831], [1.538, 0.888, -2.831], [3.077, 3.553, -2.831], [4.615, 6.217, -2.831], [4.615, 0.888, -2.831], [6.153, 3.553, -2.831], [7.692, 6.217, -2.831], [6.153, 1.776, -2.204], [7.692, 4.441, -2.204], [9.23, 7.105, -2.204], [9.23, 1.776, -2.204], [10.768, 4.441, -2.204], [12.307, 7.105, -2.204], [3.077, 1.776, -2.204], [4.615, 4.441, -2.204], [6.153, 7.105, -2.204], [6.153, 1.776, -0.317], [7.692, 4.441, -0.317], [9.23, 7.105, -0.317], [9.23, 1.776, -0.317], [10.768, 4.441, -0.317], [12.307, 7.105, -0.317], [3.077, 1.776, -0.317], [4.615, 4.441, -0.317], [6.153, 7.105, -0.317], [0.0, 0.0, 0.307], [1.538, 2.664, 0.307], [3.077, 5.329, 0.307], [3.077, 0.0, 0.307], [4.615, 2.664, 0.307], [6.153, 5.329, 0.307], [6.153, 0.0, 0.307], [7.692, 2.664, 0.307], [9.23, 5.329, 0.307], [0.0, 0.0, 2.2], [1.538, 2.664, 2.2], [3.077, 5.329, 2.2], [3.077, 0.0, 2.2], [4.615, 2.664, 2.2], [6.153, 5.329, 2.2], [6.153, 0.0, 2.2], [7.692, 2.664, 2.2], [9.23, 5.329, 2.2], [6.153, 1.776, 2.831], [7.692, 4.441, 2.831], [9.23, 7.105, 2.831], [9.23, 1.776, 2.831], [10.768, 4.441, 2.831], [12.307, 7.105, 2.831], [3.077, 1.776, 2.831], [4.615, 4.441, 2.831], [6.153, 7.105, 2.831], [6.164, 1.771, 4.699], [7.704, 4.449, 4.713], [9.232, 7.103, 4.722], [9.234, 1.769, 4.731], [10.755, 4.44, 4.709], [12.301, 7.105, 4.716], [3.071, 1.765, 4.728], [4.608, 4.442, 4.699], [6.152, 7.1, 4.723], [7.689, 0.881, 5.35], [9.235, 3.551, 5.371], [10.77, 6.207, 5.367], [1.541, 0.873, 5.382], [3.059, 3.559, 5.32], [4.596, 6.209, 5.341], [4.631, 0.888, 5.347], [6.154, 3.553, 5.274], [7.7, 6.227, 5.355], [6.176, 3.565, 7.12], [3.049, 3.586, 7.184], [4.702, 0.914, 7.231], [4.638, 6.236, 7.232], [7.699, 0.866, 7.247], [10.793, 6.213, 7.259], [7.663, 6.234, 7.256], [9.26, 3.525, 7.275], [1.495, 0.846, 7.299], [6.157, 5.32, 7.776], [7.67, 2.661, 7.791], [4.62, 2.744, 7.778], [9.209, 5.357, 7.886], [13.81, 7.963, 7.897], [1.548, 2.631, 7.916], [3.134, 0.017, 7.924], [10.82, 7.959, 7.934], [3.085, 5.321, 7.963], [3.23, 1.913, 9.362], [5.124, 4.412, 9.546], [7.507, 2.797, 9.686], [9.46, 7.409, 9.722], [9.102, 4.832, 9.743], [12.746, 7.32, 9.887], [11.613, 4.8, 9.9], [6.485, 7.314, 10.236], [10.02, 2.646, 10.71], [5.411, 2.075, 11.003], [7.793, 1.458, 11.827], [3.246, 0.934, 11.875], [5.12, 5.837, 11.792], [10.269, 5.458, 11.957], [7.437, 4.395, 12.003], [3.423, 3.752, 12.321], [0.876, 0.241, 12.803], [5.625, 0.117, 12.858], [12.446, 6.542, 13.412], [9.994, 2.98, 13.555], [7.895, 6.778, 13.629], [5.681, 2.806, 13.716], [7.906, 1.398, 14.676], [10.193, 5.463, 14.687], [3.214, 1.476, 14.698], [5.538, 5.488, 14.53], [0.965, 0.113, 15.689], [3.269, 4.132, 15.396], [5.534, 0.136, 15.646], [7.852, 4.124, 15.257], [5.614, 2.825, 16.544], [7.84, 6.736, 16.564], [10.119, 2.813, 16.547], [12.505, 6.776, 16.518], [7.869, 1.425, 17.592], [10.18, 5.462, 17.538], [3.227, 1.458, 17.522], [5.557, 5.479, 17.527], [3.265, 4.118, 18.37], [0.997, 0.108, 18.556], [7.87, 4.166, 18.464], [5.498, 0.104, 18.408], [5.637, 2.727, 19.544], [7.763, 6.712, 19.78], [10.272, 2.848, 19.533], [12.453, 6.88, 19.523]]}, "structure_relaxed_in_r2scan": {"lattice_angstrom": [[9.23, 0.0, 0.0], [4.615, 7.993, 0.0], [3.111, -1.264, 35.614]], "species": ["Zr", "Zr", "Zr", "Zr", "Zn", "Zn", "Zn", "Zn", "Zr", "Zr", "Si", "Zr", "Zr", "Zn", "Zn", "Zn", "Si", "Si", "Si", "Si", "Si", "Si", "Si", "Si", "Si", "C", "C", "C", "C", "C", "C", "C", "C", "C", "Si", "Si", "Si", "Si", "Si", "Si", "Si", "Si", "Si", "C", "C", "C", "C", "C", "C", "C", "C", "C", "Si", "Si", "Si", "Si", "Si", "Si", "Si", "Si", "Si", "C", "C", "C", "C", "C", "C", "C", "C", "C", "Si", "Si", "Si", "Si", "Si", "Si", "Si", "Si", "Si", "C", "C", "C", "C", "C", "C", "C", "C", "C", "Si", "Si", "Si", "Si", "Si", "Si", "Si", "Si", "Si", "C", "C", "C", "C", "C", "C", "C", "C", "C", "Si", "Si", "Si", "Si", "Si", "Si", "Si", "Si", "Si", "C", "C", "C", "C", "C", "C", "C", "C", "C", "Si", "Si", "Si", "Si", "Si", "Si", "Si", "Si", "Si", "C", "C", "C", "C", "C", "C", "C", "C", "C", "Si", "Si", "Si", "Si", "Si", "Si", "Si", "Si", "Si", "C", "C", "C", "C", "C", "C", "C", "C", "C", "Zr", "Zr", "Si", "Zr", "Si", "Zr", "Si", "Zn", "Zr", "Si", "Zn", "Zn", "Si", "Zn", "Zr", "Zr", "Zr", "Zr", "Zn", "Zn", "Zn", "Zn", "Zr", "Zr", "Zr", "Zr", "Zn", "Zn", "Zn", "Zn", "Zr", "Zr", "Zr", "Zr", "Zn", "Zn", "Zn", "Zn", "Zr", "Zr", "Zr", "Zr", "Zn", "Zn", "Zn", "Zn"], "cartesian_positions_angstrom": [[4.975, 2.863, -15.162], [7.167, 6.842, -15.304], [9.512, 2.794, -15.294], [11.392, 6.596, -15.068], [2.697, 1.556, -14.556], [8.986, 5.192, -14.251], [4.814, 5.65, -14.14], [7.324, 1.345, -14.104], [2.999, 3.757, -12.705], [4.753, 0.716, -12.7], [12.454, 7.188, -12.693], [6.277, 3.622, -12.514], [1.141, 0.659, -12.538], [7.344, 6.356, -12.554], [9.181, 3.19, -12.55], [10.312, 5.954, -12.422], [3.056, 1.764, -10.511], [6.16, 1.75, -10.451], [4.597, 4.46, -10.452], [7.749, 4.474, -10.389], [6.179, 7.036, -10.379], [9.184, 1.833, -10.378], [9.253, 7.068, -10.365], [10.748, 4.479, -10.365], [12.325, 7.116, -10.351], [4.598, 0.884, -9.821], [3.065, 3.54, -9.821], [6.16, 3.556, -9.841], [1.519, 0.877, -9.833], [4.621, 6.201, -9.737], [7.681, 0.901, -9.737], [7.723, 6.213, -9.685], [9.242, 3.582, -9.684], [10.798, 6.233, -9.668], [4.608, 0.884, -7.904], [3.069, 3.548, -7.904], [6.161, 3.557, -7.916], [1.527, 0.881, -7.912], [4.617, 6.208, -7.865], [7.684, 0.894, -7.865], [9.232, 3.567, -7.83], [7.705, 6.212, -7.83], [10.775, 6.22, -7.818], [4.617, 2.666, -7.294], [1.542, 2.652, -7.26], [3.069, 0.009, -7.26], [4.613, 7.992, -7.252], [7.685, 2.671, -7.246], [3.083, 5.313, -7.235], [6.155, 5.319, -7.246], [6.143, 0.013, -7.235], [9.238, 5.334, -7.199], [0.001, -0.001, -5.357], [1.543, 2.658, -5.359], [3.079, 5.322, -5.347], [3.072, 0.007, -5.36], [4.616, 2.664, -5.374], [6.154, 5.323, -5.353], [6.149, 0.007, -5.347], [7.685, 2.668, -5.353], [9.232, 5.329, -5.329], [7.693, 0.891, -4.72], [9.232, 3.546, -4.717], [10.772, 6.22, -4.713], [1.536, 0.888, -4.719], [3.08, 3.547, -4.723], [4.617, 6.215, -4.72], [4.611, 0.892, -4.723], [6.148, 3.55, -4.72], [7.689, 6.222, -4.717], [7.692, 0.888, -2.831], [9.23, 3.553, -2.831], [10.768, 6.217, -2.831], [1.538, 0.888, -2.831], [3.077, 3.553, -2.831], [4.615, 6.217, -2.831], [4.615, 0.888, -2.831], [6.153, 3.553, -2.831], [7.692, 6.217, -2.831], [6.153, 1.776, -2.204], [7.692, 4.441, -2.204], [9.23, 7.105, -2.204], [9.23, 1.776, -2.204], [10.768, 4.441, -2.204], [12.307, 7.105, -2.204], [3.077, 1.776, -2.204], [4.615, 4.441, -2.204], [6.153, 7.105, -2.204], [6.153, 1.776, -0.317], [7.692, 4.441, -0.317], [9.23, 7.105, -0.317], [9.23, 1.776, -0.317], [10.768, 4.441, -0.317], [12.307, 7.105, -0.317], [3.077, 1.776, -0.317], [4.615, 4.441, -0.317], [6.153, 7.105, -0.317], [0.0, 0.0, 0.307], [1.538, 2.664, 0.307], [3.077, 5.329, 0.307], [3.077, 0.0, 0.307], [4.615, 2.664, 0.307], [6.153, 5.329, 0.307], [6.153, 0.0, 0.307], [7.692, 2.664, 0.307], [9.23, 5.329, 0.307], [0.0, 0.0, 2.2], [1.538, 2.664, 2.2], [3.077, 5.329, 2.2], [3.077, 0.0, 2.2], [4.615, 2.664, 2.2], [6.153, 5.329, 2.2], [6.153, 0.0, 2.2], [7.692, 2.664, 2.2], [9.23, 5.329, 2.2], [6.153, 1.776, 2.831], [7.692, 4.441, 2.831], [9.23, 7.105, 2.831], [9.23, 1.776, 2.831], [10.768, 4.441, 2.831], [12.307, 7.105, 2.831], [3.077, 1.776, 2.831], [4.615, 4.441, 2.831], [6.153, 7.105, 2.831], [6.171, 1.776, 4.705], [7.706, 4.454, 4.717], [9.233, 7.106, 4.722], [9.237, 1.77, 4.739], [10.757, 4.442, 4.71], [12.304, 7.113, 4.722], [3.068, 1.765, 4.728], [4.61, 4.449, 4.704], [6.149, 7.102, 4.734], [7.694, 0.891, 5.362], [9.236, 3.554, 5.363], [10.768, 6.21, 5.35], [1.541, 0.871, 5.39], [3.062, 3.555, 5.307], [4.59, 6.213, 5.352], [4.629, 0.895, 5.338], [6.158, 3.556, 5.272], [7.702, 6.232, 5.353], [6.186, 3.576, 7.12], [3.06, 3.581, 7.167], [4.71, 0.923, 7.219], [4.625, 6.247, 7.261], [7.711, 0.877, 7.281], [10.791, 6.226, 7.24], [7.675, 6.246, 7.26], [9.269, 3.527, 7.27], [1.497, 0.85, 7.326], [6.159, 5.339, 7.757], [7.673, 2.681, 7.813], [4.636, 2.761, 7.78], [9.219, 5.355, 7.87], [13.813, 7.966, 7.95], [1.553, 2.632, 7.908], [3.142, 0.024, 7.934], [10.818, 7.969, 7.895], [3.054, 5.301, 7.925], [3.29, 1.925, 9.36], [5.277, 4.48, 9.606], [7.611, 2.92, 9.721], [9.513, 7.436, 9.683], [9.13, 4.874, 9.727], [12.892, 7.344, 10.1], [11.746, 4.76, 9.796], [6.598, 7.285, 10.273], [10.09, 2.683, 10.731], [5.479, 1.972, 10.934], [7.828, 1.686, 11.878], [3.327, 0.841, 11.832], [5.254, 5.82, 11.889], [10.575, 5.593, 11.794], [7.72, 4.709, 12.025], [3.556, 3.727, 12.195], [0.91, 0.28, 12.779], [5.726, 0.131, 12.838], [12.545, 6.527, 13.395], [10.107, 3.027, 13.552], [7.927, 6.954, 13.8], [5.846, 2.883, 13.62], [8.013, 1.46, 14.666], [10.264, 5.543, 14.604], [3.259, 1.612, 14.63], [5.592, 5.534, 14.632], [1.095, 0.183, 15.69], [3.3, 4.207, 15.442], [5.534, 0.216, 15.6], [7.931, 4.191, 15.193], [5.714, 2.867, 16.521], [7.942, 6.755, 16.626], [10.137, 2.912, 16.564], [12.537, 6.881, 16.49], [7.942, 1.482, 17.636], [10.296, 5.513, 17.488], [3.268, 1.535, 17.409], [5.578, 5.543, 17.563], [3.356, 4.17, 18.385], [1.091, 0.134, 18.533], [7.892, 4.266, 18.47], [5.528, 0.179, 18.358], [5.728, 2.773, 19.526], [7.776, 6.75, 19.962], [10.289, 2.889, 19.489], [12.506, 6.971, 19.442]]}}], "notes_on_the_results": {"notes": ["in 1 of its 2 cells the two crystals have mixed, so the interface isn't abrupt: the barrier there is that of the mixed layer found, and not of the contact's own crystal and face, and the interface energy includes the heat of that reaction, as far as this thin cell and short search let it go", "the search could add or remove atoms at the chemical potentials given, as if from a reservoir, and the interface energy includes what that gained; had the two crystals been their only source, with pure elements left over, the same cells would give 1.80 J/m², or less if those elements reacted in turn"]}, "run_times": ["structure search with the learned potential PET-MAD, 2 runs (168 to 206 atoms): 973 to 1,155 s each on 16 vCPUs (AMD EPYC).", "r²SCAN relaxation in our DFT code, 2 runs (168 to 206 atoms): 269 to 545 s each on 16 vCPUs (AMD EPYC).", "r²SCAN single point in our DFT code (168 atoms): 412 s on 16 vCPUs (AMD EPYC).", "r²SCAN single point in our DFT code (206 atoms): 266 s on 16 vCPUs (Intel Xeon)."]}